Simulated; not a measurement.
{"formula": "TaV2Al", "space_group": "P4/mmm", "property": "magnetic ground state among collinear orders", "method": {"name": "r²SCAN", "program": "dft", "known_error": "On metals of V to Ni other than oxides and halides in our tests, it told rightly whether a magnet has a net moment or is an antiferromagnet in 82 of 96, made strong magnets' net moments 14% too large on average, and gave moments to 13 of 22 that have no magnetic order. Its competing phases and elements may have used any of our builds. Put on one zero, their energies agreed within 0.13 meV per atom in nine of ten, but about one magnetic run in fifty ended in another state."}, "notes": ["The moments are spins alone, and a site's is that within a sphere whose radius is about 0.4 of its atom's shortest bond.", "The values with spin–orbit coupling rest on a further run, with no atom moved and the spins started along c. All the others leave it out.", "Plain r²SCAN's moments in the antiferromagnetic metals that we tested were about right where the measured ones are large, but 1 to 2 μB too high where those are about 2 μB or less. Plain r²SCAN also gives moments, small or large, to many metals that have no magnetic order.", "r²SCAN's large moments on V made several metals' volumes over 5% too large in our tests."], "caution": "Some of these results are doubtful; see the notes after them.", "values": {"magnetic_order": "antiferromagnetic", "kind_of_order_is_decided_in_this_method": true, "net_moment_μB_per_formula_unit": 0.0, "site_moments_μB": {"V": [1.93, -1.93]}, "with_spin_orbit": {"sizes_of_spin_moments_μB": {"V": 1.93}}, "without_it_on_the_same_k_points": {"sizes_of_spin_moments_μB": {"V": 1.94}}, "list_of_orders": [{"order": "the ground state's order (spins opposed in all of the V–V pairs at 3.08 Å and all at 3.27 Å)", "energy_meV_per_magnetic_atom": -214}, {"order": "spins opposed in all of the V–V pairs at 3.08 Å and none at 3.27 Å (1.1 μB on V)", "energy_meV_per_magnetic_atom": -17.5}, {"order": "spins opposed in none of the V–V pairs at 3.08 Å and all at 3.27 Å (0.5 μB on V)", "energy_meV_per_magnetic_atom": -6.9}, {"order": "spins opposed in half of the V–V pairs at 3.08 Å and none at 3.27 Å (0.5 μB on V)", "energy_meV_per_magnetic_atom": 0.0}, {"order": "no moments", "energy_meV_per_magnetic_atom": 0}]}, "structure": {"cell": {"a": 4.351, "c": 3.27}, "sites": [["Ta", "1a", 0, 0, 0], ["V", "2e", 0, 0.5, 0.5], ["Al", "1c", 0.5, 0.5, 0]], "relaxed_in": "r²SCAN", "starting_structure": "a calculated one from the Alexandria database"}, "ground_state": {"method": "r²SCAN", "program": "dft", "energy_above_hull_meV_per_atom": 69}, "notes_on_the_results": {"notes": ["By their coarse meshes of k-points, the list's energies can be several meV off.", "The crystal lies 69 meV per atom above another structure of this formula, one built by analogy with a form of Mn₂TaAl, in space group Fm-3m.", "Spins are opposed in all of the V–V pairs at 3.08 Å and in all at 3.27 Å.", "This is the lowest state found from 14 collinear starts. The list's distances and energies, per V, are from rougher runs with fewer k-points, on one structure close to the final one. With the two compared states relaxed and with the full k-points, this state lies 170 meV per V below the state without moments."]}}